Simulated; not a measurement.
{"formula": "Yb2Ti(BO3)2", "space_group": "C2/m", "property": "magnetic ordering temperature, exchange couplings and magnons", "method": {"name": "r²SCAN+U (U = 1.4 eV on Ti) fit to collinear orders' energies, with a classical Monte Carlo", "program": "The DFT code and UppASD 6.0.2", "known_error": "On oxides and fluorides with a U it was mostly too low, and came within a quarter of the measured ordering temperature for 7 of 9 in our first test but only 1 of 11 in a second, where it gave 0.1 to 2 times the measured one, and it was far too high for a ferromagnetic iodide."}, "notes": ["The couplings are from the energies of collinear orders, with the relaxed crystal held. 10 runs were made, in cells of up to 22 atoms. The k-meshes have 72 to 96 points.", "They are fitted to E = −Σ J e·e over pairs of unit vectors, so a positive J favours parallel spins. There are 5 couplings, out to 7.9 Å, which take in those of longer bonds. They have as many terms as there are energies, so nothing tests the fit.", "The magnons are from linear spin-wave theory without anisotropy.", "The Curie–Weiss temperature is much rougher than an ordering temperature, and can have the wrong sign where couplings compete.", "A coupling's neighbours are the number of such pairs that an atom of its first site has, on average.", "With the same couplings, quantum spins S would have mean-field and Curie–Weiss temperatures (S + 1)/S times as large as these classical ones.", "With a U the couplings and magnons may still be too strong. Classical spins order too low, which can hide that in the temperature.", "The values leave out spin–orbit coupling.", "The remaining notes are on the crystal's structure and ground state.", "r²SCAN binds trivalent Yb too weakly, by about 0.6 eV for each Yb atom beyond its usual error, and divalent YbCl₂ by 0.4, in our tests against measurement.", "r²SCAN puts ytterbium's filled 4f states too high, so the real gap may be much wider than r²SCAN's.", "With spin–orbit coupling a gap in r²SCAN+U is usually too narrow, so it needn't be nearer the real one than the gap without.", "r²SCAN+U can choose the wrong magnetic order, or give one to a crystal that really has none."], "structure": {"cell": {"a": 8.769, "b": 5.054, "c": 6.178, "beta": 119.15}, "sites": [["Yb", "4i", 0.2059, 0, 0.6861], ["Ti", "2a", 0, 0, 0], ["B", "4i", 0.4523, 0, 0.2476], ["O", "4i", 0.274, 0, 0.1363], ["O", "8j", 0.0462, 0.2653, 0.3083]], "relaxed_in": "r²SCAN+U (U = 1.4 eV on Ti)", "starting_structure": "a calculated one from the Open Quantum Materials Database"}, "values": {"neel_temperature_K": 14, "mean_field_temperature_K": 22, "curie_weiss_temperature_K": -16, "model_keeps_the_order": true, "magnon_bandwidth_meV": 6.5, "fastest_magnon_speed_km_per_s": 3.2, "slowest_magnon_speed_km_per_s": 1.7, "mean_spins_with_what_they_induce_μB": {"Ti": 2.0}, "chief_couplings": [{"pair": "Ti–Ti", "distance_Å": 5.06, "neighbours": 2, "spins": "opposed", "J_meV": -1.42}, {"pair": "Ti–Ti", "distance_Å": 5.06, "neighbours": 4, "spins": "half opposed", "J_meV": 0.18}, {"pair": "Ti–Ti", "distance_Å": 6.11, "neighbours": 4, "spins": "half opposed", "J_meV": -0.01}, {"pair": "Ti–Ti", "distance_Å": 6.18, "neighbours": 2, "spins": "opposed", "J_meV": -1.17}, {"pair": "Ti–Ti", "distance_Å": 7.89, "neighbours": 2, "spins": "parallel", "J_meV": 0.23}]}, "ground_state": {"method": "r²SCAN+U", "program": "dft", "energy_above_hull_meV_per_atom": 135, "magnetic_order": "antiferromagnetic"}, "notes_on_the_results": {"notes": ["All of one atom's couplings add up to: Ti +5.65 meV. In such a sum each counts as positive where it favours this order. In the model, parallel spins lie 4.8 meV per spin above this order, with the structure held.", "In the model this order is stable against every small turn, so no spiral, canting or other order lies lower.", "The remaining notes are on the crystal's structure and ground state.", "The crystal's relaxation began in space group P-1 with 11 atoms in the primitive cell, and ended within 0.03 Å of the higher symmetry of space group C2/m."]}, "run_times": {"this_property": ["r²SCAN+U single point, 10 runs (22 atoms, spin-polarised): from 42 s (90 k-points) to 1.7 min (96 k-points) on 16 vCPUs (Intel Xeon), summing to 11 min.", "UppASD, classical Heisenberg Monte Carlo temperature scan with the model's ground state and spin waves (2 spins and 14 couplings per cell, supercells of some thousands of spins): 17 s on 16 vCPUs (AMD EPYC).", "Together these used 2.9 vCPU-hours."]}}